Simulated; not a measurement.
{"formula": "SiC", "space_group": "R3m", "property": "band gap under pressure", "method": {"name": "r²SCAN, from cells of slightly less and more volume with the shape and atoms relaxed, at 0 K", "program": "our DFT code", "known_error": "In our tests of r²SCAN on nine mostly stiff crystals without moments, the gap's dE/d ln V was on average 1.0 eV from the measured one and its dE/dP 7 meV per GPa, though a soft crystal's error per GPa can be many times that."}, "notes": ["The remaining notes are on the crystal's structure and ground state.", "The gap in r²SCAN is typically 20 to 30% too narrow, by our tests."], "caution": "Some of these results are doubtful; see the notes after them.", "structure": {"cell": {"a": 3.078, "c": 37.774}, "sites": [["Si", "3a", 0, 0, 0], ["Si", "3a", 0, 0, 0.1334], ["Si", "3a", 0, 0, 0.2668], ["Si", "3a", 0, 0, 0.5334], ["Si", "3a", 0, 0, 0.7334], ["C", "3a", 0, 0, 0.05], ["C", "3a", 0, 0, 0.1834], ["C", "3a", 0, 0, 0.3167], ["C", "3a", 0, 0, 0.5835], ["C", "3a", 0, 0, 0.7835]], "relaxed_in": "r²SCAN", "starting_structure": "a calculated one from the Materials Project"}, "values": {"gap_slope_with_pressure_meV_per_GPa": 0.7, "gap_slope_with_log_volume_eV": -0.17, "least_direct_gap_slope_with_log_volume_eV": -0.56, "hydrostatic_bulk_modulus_GPa": 228}, "measured": ["Measured: bulk modulus 224 GPa (15R, XRD).", "Measured on SiC (3C, F-43m): pressure slope of the gap -4 meV/GPa (indirect gap, initial slope at zero pressure, corrected for TO(X) phonon shift, optical absorption).", "Measured on SiC (3C, F-43m): pressure slope of the gap -3.4 meV/GPa (reanalysed experimental data, absorption edge).", "Measured on SiC (3C, F-43m): pressure slope of the gap -3.4 meV/GPa (from re-analysis of measured pressure data)."], "ground_state": {"method": "r²SCAN", "program": "our DFT code", "energy_above_hull_meV_per_atom": 0, "band_gap_eV": 2.32, "magnetic_order": "none"}, "notes_on_the_results": {"notes": ["With 2% less and more volume (steps of 0.02 in ln V), and the shape and atoms relaxed, the pressure changes by +4.73 and −4.38 GPa, which is a bulk modulus of 228 GPa. Each 1% of volume changes a by 0.33% and c by 0.33%.", "The r²SCAN gap changes by +3 meV when squeezed and by −4 meV when stretched, so dE/d ln V is −0.17 eV and dE/dP is 0.7 meV per GPa.", "The least direct gap changes by +11 meV when squeezed and by −12 meV when stretched, so its dE/d ln V is −0.56 eV and its dE/dP is 2.5 meV per GPa.", "A slope of under 1 eV in the volume is within the method's error, so even its sign is unsure.", "The remaining notes are on the crystal's structure and ground state.", "Another structure of this formula is level with the crystal within the error of its estimate. The estimate rests on a stored DFT result in VASP's r²SCAN, shifted by a fit to the scale of our DFT code's r²SCAN. Only the shift depends on a structure that a learned potential relaxed."]}, "run_times": {"this_property": ["Our DFT code, r²SCAN relaxation in a fixed cell, 5 runs (10 atoms, 361 k-points): from 8 s to 31 s (both of those: 3 steps) on 16 vCPUs, summing to 74 s.", "Our DFT code, r²SCAN single point with band energies, 3 runs (10 atoms, 121 k-points): from 4 s (bands at 30 k-points) to 4 s (bands at 37 k-points) on 4 vCPUs (AMD EPYC), summing to 12 s.", "Together these used 21 vCPU-minutes."]}}